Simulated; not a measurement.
{"formula": "TiCuSi", "space_group": "Pnma", "property": "vacancy", "of": {"defect": "Si vacancy", "charge": 0}, "method": {"name": "r²SCAN supercell, relaxed in a fixed cell", "program": "dft", "known_error": "In 25 pure metals the vacancy's energy was 0.3 eV from the measured one on average and up to 1.1 eV off; no alloy or metallic compound was checked, and of magnetic compounds only two oxides, whose O vacancies were 0.3 and 0.9 eV too high."}, "notes": ["Those differ slightly, which adds to the error of any difference between the runs, and can by itself fail a check.", "It is in a supercell of 48 atoms that repeats every 9.4 Å.", "In the compound the chemical potential of Si is at most its element's, and wherever it is lower, the vacancy costs less by as much."], "caution": "Some of these results are doubtful; see the notes after them.", "values": {"formation_energy_with_its_atom_put_in_its_element_eV": 2.98, "the_same_with_no_atom_moved_eV": 3.21, "element_as": "Si (space group Fd-3m)", "change_of_net_moment_muB": null}, "structure": {"cell": {"a": 6.17, "b": 3.732, "c": 7.082}, "sites": [["Ti", "4c", 0.0174, 0.25, 0.1842], ["Cu", "4c", 0.1559, 0.25, 0.5688], ["Si", "4c", 0.2689, 0.25, 0.885]], "relaxed_in": "r²SCAN", "starting_structure": "a calculated one from the Materials Project"}, "ground_state": {"method": "r²SCAN", "program": "dft", "energy_above_hull_meV_per_atom": 0, "magnetic_order": "none"}, "notes_on_the_results": {"notes": ["Relaxing moves the nearest atoms: 4 Cu by 0.11 Å inwards on average; 5 Ti by up to 0.20 Å inwards.", "A learned potential (PET-OMat) gave DFT its first guess, and found no other low minimum by pushing the atoms around this vacancy.", "It came out with a moment of 2.0 μB, which isn't settled, since r²SCAN gives false moments to some non-magnetic metals."]}, "run_times": {"this_property": ["The learned potential PET-OMat, relaxations of a supercell with a vacancy (47 atoms, 1 defect position): 29 s on 16 vCPUs (AMD EPYC).", "r²SCAN relaxation in a fixed cell (47 atoms, 3×3×3 k-mesh, 5 steps): 45 s on 16 vCPUs (AMD EPYC).", "r²SCAN relaxation in a fixed cell (47 atoms, 3×3×3 k-mesh, spin-polarised, 4 steps): 5 s on one H100 GPU.", "r²SCAN single point, 3 runs: from 17 s (12 atoms, 108 k-points) to 2.7 min (47 atoms, 3×3×3 k-mesh, spin-polarised) on 4 vCPUs (Intel Xeon), summing to 5.5 min.", "r²SCAN single point (12 atoms, 864 k-points): 17 s on 16 vCPUs (AMD EPYC).", "r²SCAN single point (47 atoms, 3×3×3 k-mesh, spin-polarised): 14 s on one H100 GPU.", "r²SCAN single point, 2 runs (47 atoms, 3×3×3 k-mesh, spin-polarised): 4.0 to 5.2 min each on 4 vCPUs (Intel Xeon).", "r²SCAN single point (47 atoms, 6×6×6 k-mesh, spin-polarised): 4.4 min on 16 vCPUs (AMD EPYC).", "r²SCAN relaxation in a fixed cell (48 atoms, 3×3×3 k-mesh, 4 steps): 4.1 min on 4 vCPUs (AMD EPYC 7R13).", "Together these used 2.8 vCPU-hours and 20 s of an H100.", "Its runs, timed or not, include those on the perfect crystal, but not any shared ones behind its element's energy."]}}